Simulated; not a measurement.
{"material": "amorphous TiO₂", "defect": "Mo in place of Ti", "method": "These results are calculated by density functional theory, in the hybrid HSE06 unless a key names another functional. The film is modelled by 6 periodic cells, with no surface, which were chosen from 8 for a low energy and a wide gap. First the learned potential PET-MAD-S 1.6 quenched them from the melt at about 50 K/ps, with springs to keep hot anions from pairing. r²SCAN then aged each by keeping whichever of over 100 local disturbances lowered it, and r²SCAN+rVV10 relaxed it to zero stress. Plain r²SCAN then relaxed its atoms once more. Each site is a random Ti atom of a cell. The film only relaxes about the defect, and isn't melted or annealed with it, so an impurity that was there during growth may be bonded otherwise. Our plane-wave PAW DFT code relaxed each charge at fixed volume and spin, first in r²SCAN (500 eV) from distorted starts and from the neighbouring charges' structures, and then in HSE06 (450 eV) from the best of those, at Γ. Spin–orbit coupling and zero-point motion are left out. Charged cells have Kumagai and Oba's correction, and vertical levels that of Gake et al., both in our own code, with the film's dielectric constants from perturbation theory in r²SCAN, at Γ in one to three of its cells.", "known_error": "In our tests, mostly on vacancies, H and main-group guests in oxides and nitrides, a site's thermodynamic level in HSE06 moved by 0.05 eV in VASP at the same structures (root mean square), by 0.2 in a cell four times as large, and by 0.2 with 60% more starts, which moved a mean of six sites by 0.1. Most hardly moved, and a few by 1 eV or more. Those starts moved HSE06's vertical levels by 0.4 eV, and formation energies in both HSE06 and r²SCAN by 0.2, apart from two sites in Si₃N₄. Where we compared them, HSE06's gaps of such cells lay from about 1.5 eV under measured ones (SiO₂ and AlN) to about 1 over (Nb₂O₅), so whether a level near an edge is in a real film's gap isn't settled.", "check_against_measurements": "In HSE06, eleven vertical levels in amorphous oxides were 0.9 eV from measured absorption, photoemission and detrapping energies (root mean square), which misses our bar of 0.6, though an absorption also has the attraction that these leave out. The error in a change was 1.2 eV, against 2.1 for predicting none. HSE06's thermodynamic levels in two silicate glasses failed against redox potentials in melts: under 80% of pairs were in order, and changes were worse than predicting none. A melt compensates each charge and these cells don't, and the errors follow the defect's charge, by about 1 eV for each unit.", "definitions": "A level is the Fermi level at which two relaxed charges are equal in energy, whatever barrier lies between them. A vertical level keeps the atoms of its first charge, and has no attraction between electron and hole. Each method's edges are its own highest filled and lowest empty levels of the same cell with nothing added. They can be tail states, and they and the film's own traps can lie on the miscoordinated atoms that a fast quench leaves. U is the level at which a charge gains an electron less that at which it loses one. It is given only at sites where every carrier is on or beside the defect, and the spin on the Mo changes in both steps with no bond between anions made or broken, so its mean needn't be the difference of the mean levels. A carrier counts as spread if under about half of it lies in a sphere of 15 atoms' volume. So small a cell can't hold a shallow, hydrogen-like state. A state with no unpaired electron is spin-restricted. Each method has its own state of each charge, which is the lowest that it found, except that one with a spread carrier has to be 0.7 eV lower to count, and one with a carrier trapped elsewhere 0.5 eV. Charges that weren't tried can be lower, as the film itself can trap further carriers. A bond is any contact within 0.45 Å of the covalent radii's sum that no third atom bridges at over 80°. Formation energies have the Fermi level at the method's own valence edge, and exchange atoms with bcc Mo and ω-Ti. They leave out what the glass itself gained, where undoing the defect shows a gain. If the Mo held all the change, its formal valence would be the charge plus 4. An atom's spin or share is that in its Voronoi cell.", "charges_tried": ["+2", "+1", "0", "−1"], "site": "5 of 6", "place_angstrom": [2.83, 2.16, 11.14], "bonds_of_the_Ti_that_was_there_in_r2scan": "O at 1.82, O at 1.86, O at 1.87, O at 1.95, O at 2.02 Å", "the_host_cells_atoms_by_number_of_bonds_in_r2scan": {"O": {"2": 16, "3": 49, "4": 7}, "Ti": {"5": 12, "6": 21, "7": 3}}, "structure_before_relaxing_made_from_the_r2scan_host": {"lattice_angstrom": [[10.598, 0.088, -0.123], [0.089, 10.547, -0.091], [-0.128, -0.089, 11.126]], "positions_angstrom": {"O1": [3.13, 9.48, 5.54], "O2": [3.75, 8.34, 9.42], "O3": [0.63, 1.91, 8.08], "O4": [7.34, 2.26, 3.4], "O5": [7.53, 2.37, 9.15], "O6": [6.27, 10.16, 5.37], "O7": [8.81, 9.53, 0.02], "O8": [8.12, 7.13, 4.63], "O9": [8.92, 0.26, 5.01], "O10": [9.63, 1.46, 10.42], "O11": [5.44, 4.07, 9.72], "O12": [1.95, 5.38, 2.14], "O13": [6.67, 7.08, 6.96], "O14": [5.39, 8.2, 3.67], "O15": [3.64, 4.04, 0.66], "O16": [0.79, 0.66, 3.8], "O17": [9.02, 5.43, 6.49], "O18": [6.1, 1.52, 6.97], "O19": [10.34, 7.64, 5.94], "O20": [7.91, 5.31, 10.35], "O21": [2.17, 3.1, 3.22], "O22": [5.11, 6.12, 11.08], "O23": [2.23, 6.89, 5.01], "O24": [5.13, 3.42, 3.04], "O25": [3.52, 4.98, 4.67], "O26": [7.21, 5.79, 2.03], "O27": [8.35, 9.03, 6.47], "O28": [0.64, 10.0, 6.58], "O29": [6.01, 10.56, 2.42], "O30": [3.5, 0.93, 7.66], "O31": [9.66, 4.08, 8.82], "O32": [0.9, 4.98, 6.38], "O33": [2.56, 6.31, 10.87], "O34": [4.18, 6.16, 2.51], "O35": [1.37, 2.35, 0.89], "O36": [4.38, 1.67, 1.07], "O37": [5.25, 1.43, 9.38], "O38": [9.12, 7.21, 8.45], "O39": [0.69, 5.95, 9.11], "O40": [3.6, 5.98, 8.48], "O41": [7.16, 1.04, 0.64], "O42": [3.0, 0.09, 2.86], "O43": [9.89, 7.13, 0.0], "O44": [0.43, 8.78, 4.14], "O45": [6.05, 5.76, 4.3], "O46": [0.76, 10.27, 1.14], "O47": [2.78, 3.23, 9.5], "O48": [1.81, 7.35, 7.38], "O49": [5.58, 9.85, 10.35], "O50": [8.08, 4.43, 4.51], "O51": [7.53, 10.13, 8.44], "O52": [6.28, 7.63, 9.26], "O53": [3.29, 3.84, 7.0], "O54": [4.33, 6.8, 6.23], "O55": [10.52, 4.6, 0.42], "O56": [8.95, 1.49, 7.19], "O57": [2.75, 0.55, 10.2], "O58": [6.61, 8.27, 1.22], "O59": [4.0, 8.55, 0.94], "O60": [9.91, 2.73, 2.27], "O61": [2.97, 8.24, 3.13], "O62": [1.12, 8.0, 1.58], "O63": [0.93, 8.61, 9.83], "O64": [8.27, 8.79, 3.0], "O65": [1.73, 1.91, 5.9], "O66": [6.5, 4.29, 7.0], "O67": [9.08, 0.44, 2.24], "O68": [4.9, 9.3, 7.54], "O69": [9.97, 2.68, 5.0], "O70": [6.81, 3.5, 1.24], "O71": [4.1, 1.34, 4.84], "O72": [-0.13, 4.94, 3.57], "Ti73": [7.53, 0.26, 6.55], "Ti74": [-0.62, 4.42, 5.19], "Ti75": [2.81, 5.58, 6.51], "Ti76": [0.62, 4.04, 2.14], "Ti77": [2.39, 1.54, 4.17], "Ti78": [10.36, 1.41, 0.96], "Ti79": [6.63, 4.93, 0.08], "Ti80": [4.56, 0.14, 6.1], "Ti81": [7.0, 7.32, 3.13], "Ti82": [5.91, 1.85, 1.92], "Ti83": [4.88, 7.5, 7.9], "Ti84": [9.0, 1.65, 3.63], "Ti85": [9.2, 8.66, 4.8], "Ti86": [9.77, 5.48, 10.18], "Ti87": [9.52, 2.36, 8.8], "Ti88": [4.16, 10.36, 9.14], "Ti89": [2.43, 2.4, 7.66], "Ti90": [1.58, 8.54, 5.8], "Ti91": [3.72, 4.79, 10.17], "Ti92": [6.8, 0.66, 9.95], "Ti93": [6.84, 4.29, 3.14], "Ti94": [7.78, 9.87, 1.47], "Ti95": [1.46, 9.57, 2.8], "Ti96": [2.67, 6.98, 1.54], "Ti97": [10.57, 8.75, 0.02], "Ti98": [10.46, 6.39, 7.28], "Ti99": [7.19, 5.58, 5.88], "Ti100": [4.5, 9.42, 2.48], "Ti101": [0.01, 1.09, 6.36], "Ti102": [2.07, 7.3, 9.3], "Ti103": [7.72, 8.19, 8.07], "Ti104": [3.97, 6.92, 4.31], "Ti105": [6.11, 2.94, 8.19], "Ti106": [3.55, 4.41, 2.94], "Ti107": [5.35, 7.99, 10.91], "Mo108": [2.83, 2.16, 11.14]}}, "gap_in_hse06_ev": 4.22, "gap_in_r2scan_ev": 2.98, "levels": [{"charges": "+2/+1", "above_valence_edge_in_hse06_ev": 2.75, "below_conduction_edge_in_hse06_ev": 1.47, "above_valence_edge_in_r2scan_ev": 2.15}, {"charges": "+1/0", "above_valence_edge_in_hse06_ev": 3.35, "below_conduction_edge_in_hse06_ev": 0.87, "above_valence_edge_in_r2scan_ev": 2.63}, {"charges": "0/−1", "above_valence_edge_in_hse06_ev": 3.63, "below_conduction_edge_in_hse06_ev": 0.59, "above_valence_edge_in_r2scan_ev": 2.94, "notes_on_hse06": ["Here a carrier lies mainly on the film's atoms beyond the defect's first neighbours at charge −1, in a trap that the film has anyway or that the defect made."]}], "vertical_levels": [{"from_charge": "+2", "to_charge": "+1", "above_valence_edge_in_hse06_ev": 3.63, "below_conduction_edge_in_hse06_ev": 0.58}, {"from_charge": "+1", "to_charge": "+2", "above_valence_edge_in_hse06_ev": 1.72, "below_conduction_edge_in_hse06_ev": 2.5}, {"from_charge": "0", "to_charge": "+1", "above_valence_edge_in_hse06_ev": 2.23, "below_conduction_edge_in_hse06_ev": 1.99}], "u_by_charge_in_hse06_ev": {"+1": 0.61}, "states_in_hse06": [{"charge": "+2", "unpaired_electrons": 0, "lowest_of_the_charges_tried_at_fermi_levels": "below 2.75 eV", "formation_energy_in_r2scan_ev": -0.41, "correction_included_in_hse06_ev": 0.31, "bonds_of_the_added_Mo": "O at 1.74, O at 1.79, O at 1.80, O at 1.91, O at 1.95 Å", "unpaired_electrons_tried_in_either_method": [0], "starts": {"HSE06": 1, "r²SCAN": 7}, "largest_force_ev_per_angstrom": 0.027, "relaxed_positions_of_atoms_that_moved_over_0.15_angstrom": {"O18": [6.35, 1.72, 6.94], "O35": [1.5, 2.21, 0.77], "Ti76": [0.59, 4.14, 2.29], "Ti80": [4.42, 0.02, 6.03], "Ti88": [4.28, 10.29, 9.02], "Ti91": [3.86, 4.88, 10.13]}}, {"charge": "+1", "unpaired_electrons": 1, "carriers": "on or beside the defect", "lowest_of_the_charges_tried_at_fermi_levels": "above 2.75 eV and below 3.35 eV", "formation_energy_in_r2scan_ev": 1.74, "correction_included_in_hse06_ev": 0.12, "bonds_of_the_added_Mo": "O at 1.74, O at 1.88, O at 1.93, O at 1.94, O at 1.96 Å", "atoms_with_most_spin": [{"atom": "Mo108", "spin": 0.73}], "unpaired_electrons_tried_in_either_method": [1], "starts": {"HSE06": 2, "r²SCAN": 7}, "largest_force_ev_per_angstrom": 0.034, "relaxed_positions_of_atoms_that_moved_over_0.15_angstrom": {"O18": [6.41, 1.75, 6.92], "O35": [1.4, 2.22, 0.75], "O66": [6.47, 4.43, 7.07], "Ti76": [0.58, 4.12, 2.29], "Ti78": [10.25, 1.3, 1.01], "Ti80": [4.4, -0.01, 6.04]}}, {"charge": "0", "unpaired_electrons": 2, "carriers": "on or beside the defect", "lowest_of_the_charges_tried_at_fermi_levels": "above 3.35 eV and below 3.63 eV", "formation_energy_in_r2scan_ev": 4.37, "bonds_of_the_added_Mo": "O at 1.87, O at 1.88, O at 1.93, O at 2.00, O at 2.08 Å", "atoms_with_most_spin": [{"atom": "Mo108", "spin": 1.44}], "other_minima": [{"uncorrected_energy_over_this_in_hse06_ev": 0.2, "unpaired_electrons": 2, "carriers": "some trapped elsewhere in the film"}, {"uncorrected_energy_over_this_in_hse06_ev": 0.34, "unpaired_electrons": 0}], "unpaired_electrons_tried_in_either_method": [0, 2], "starts": {"HSE06": 3, "r²SCAN": 12}, "largest_force_ev_per_angstrom": 0.057, "relaxed_positions_of_atoms_that_moved_over_0.15_angstrom": {"O18": [6.34, 1.71, 6.96], "Ti80": [4.39, -0.01, 6.07]}}, {"charge": "−1", "unpaired_electrons": 1, "carriers": "some trapped elsewhere in the film", "lowest_of_the_charges_tried_at_fermi_levels": "above 3.63 eV", "formation_energy_in_r2scan_ev": 7.31, "correction_included_in_hse06_ev": -0.05, "bonds_of_the_added_Mo": "O at 1.88, O at 1.88, O at 1.92, O at 2.02, O at 2.07 Å", "atoms_with_most_spin": [{"atom": "Mo108", "spin": 1.41}, {"atom": "Ti91", "spin": -0.79, "from_the_added_atom_angstrom": 2.9, "bonds": "O at 1.93, O at 2.01, O at 2.06, O at 2.08, O at 2.13, O at 2.15 Å"}], "other_minima": [{"uncorrected_energy_over_this_in_hse06_ev": 0.02, "unpaired_electrons": 3}], "unpaired_electrons_tried_in_either_method": [1, 3], "starts": {"HSE06": 3, "r²SCAN": 12}, "largest_force_ev_per_angstrom": 0.023, "relaxed_positions_of_atoms_that_moved_over_0.15_angstrom": {"O15": [3.59, 4.08, 0.87], "O18": [6.32, 1.7, 6.97], "O36": [4.5, 1.69, 0.98], "Ti80": [4.38, 0.0, 6.08]}}]}